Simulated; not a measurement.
{"formula": "As4S3", "space_group": "Pnma", "property": "relaxed structure and ground state", "method": {"name": "r²SCAN+rVV10", "program": "dft", "in_general": "The crystal is relaxed with density functional theory in a plane-wave PAW code, using r²SCAN+rVV10, with spin. That is r²SCAN, a meta-GGA functional, with the nonlocal rVV10 term for dispersion forces. DFT starts from a learned potential's guess (PET-MAD or PET-OMat) where that lies near the starting structure, and from the starting structure too where the guess goes far. A few collinear magnetic orders are tried wherever a moment survives, and the relaxation keeps the starting symmetry unless such an order lowers it. All this is at 0 K, for perfectly ordered crystals, without zero-point energy, spin–orbit coupling or a Hubbard U.", "caveats": ["Another known form has the same space group, so a measurement may be of that."]}, "structure": {"cell": {"a": 9.148, "b": 7.949, "c": 10.197}, "sites": [["As", "4c", 0.02, 0.25, 0.0722], ["As", "4c", 0.1577, 0.25, 0.5593], ["As", "8d", 0.1483, 0.5929, 0.7805], ["S", "4c", 0.3963, 0.25, 0.6149], ["S", "8d", 0.1655, 0.0375, 0.4134]], "relaxed_in": "r²SCAN+rVV10", "starting_structure": "a measured one from the Crystallography Open Database", "before_relaxation": {"space_group": "Pnma", "cell": {"a": 9.12, "b": 7.99, "c": 10.1}, "sites": [["As", "4c", 0.0188, 0.25, 0.0697], ["As", "4c", 0.1575, 0.25, 0.5587], ["As", "8d", 0.1466, 0.5966, 0.7838], ["S", "4c", 0.3921, 0.25, 0.617], ["S", "8d", 0.1674, 0.0402, 0.4149]]}}, "values": {"volume_Å3_per_atom": 26.48, "density_g_per_cm3": 3.55, "formation_energy_eV_per_atom": -0.124, "cohesive_energy_eV_per_atom": 3.19, "band_gap_eV": 2.12, "least_direct_gap_eV": 2.12, "magnetic_order": "none"}, "measured": ["Measured at an unlisted temperature: a = 9.120 Å, b = 7.990 Å and c = 10.100 Å (Journal of the Chemical Society A: Inorganic, Physical, Theoretical, page 1800, 1970; COD 9012835). The relaxed volume is 0.8% larger. In the measured cell, the relaxed fractional coordinates put every atom within 0.05 Å of its measured place."], "notes_on_the_results": {"notes": ["Relaxed As₄S₃: space group Pnma, 28 atoms in the primitive cell, 26.48 Å³ per atom, 3.55 g/cm³", "Neighbours: As1 has 1 S at 2.22 Å and 2 As at 2.49 Å. As2 has 3 S at 2.25 Å [AsS₃ trigonal pyramid]. As3 has 1 S at 2.22 Å and 2 As at 2.49 and 2.50 Å. S1 has 2 As at 2.22 and 2.25 Å (106° apart). S2 has 2 As at 2.22 and 2.25 Å (106° apart).", "The strongest bonds, judged by their lengths, form separate As₄S₃ groups, and the shortest contact between those is As–S at 3.51 Å.", "DFT ends in this structure both from the starting structure and from a learned potential's guess.", "Formation energy: −0.124 eV per atom, from grey As (space group R-3m) and orthorhombic S₈ (space group Fddd).", "Magnetism: no moments survive from a start with parallel spins.", "Band gap (r²SCAN+rVV10): 2.12 eV, direct, at Γ."]}, "run_times": {"this_calculation": ["r²SCAN+rVV10 single point, 2 runs (28 atoms, 3×3×3 k-mesh, spin-polarised): 42 to 46 s each on 4 vCPUs.", "r²SCAN+rVV10 relaxation, 2 runs (28 atoms): 12 s (54 k-points, 2 steps) and 42 s (3×3×3 k-mesh, 11 steps) on 16 vCPUs.", "r²SCAN+rVV10 relaxation, 2 runs (28 atoms): 29 s (3×3×3 k-mesh, 2 steps) and 31 s (12 k-points, 5 steps) on 4 vCPUs (Intel Xeon 6975P-C).", "r²SCAN+rVV10 single point with band energies (28 atoms, 3×3×3 k-mesh, bands at 47 k-points): 3 s on one H100 GPU.", "r²SCAN+rVV10 single point with band energies (28 atoms, 3×3×3 k-mesh, bands at 4 k-points): 27 s on 4 vCPUs (Intel Xeon 6975P-C).", "Together these used 26 vCPU-minutes and 3 s of an H100."]}}